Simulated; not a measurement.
{"material": "amorphous Ge₃₉Te₆₁", "family": "selector and phase-change alloys", "design": {"base": "Te", "second": "Ge", "second_percent": 39, "third": null, "third_percent": 0, "fourth": null, "fourth_percent": 0}, "nominal_atomic_percent": {"Ge": 39.0, "Te": 61.0}, "method": "One cell of this glass, which learned potentials quenched from the melt and DFT then relaxed. One cell's values scatter about the glass's. The melts were cooled under a load, which was chosen to bring six trial glasses near their measured densities. So fast a quench leaves more disorder than a real glass has, and the composition may really crystallise or unmix. VASP then calculated the cells in r²SCAN+rVV10 at one k-point, without spin. A cell counts as relaxed if no force is over 0.15 eV/Å. A learned potential proposes how the ions follow a strain or a field, and directions in which it slides are pinned. That can leave one cell's modulus a fifth too high. The moduli are Voigt's averages, an upper bound. Neighbours are counted within 0.4 Å of the sum of their covalent radii but not across four-membered rings, and their means are over the atoms. The mean bond length averages each kind of bond's median. The formation energy is from the elements' crystals and molecules, whose runs had their own cutoff and k-meshes, with no correction. The electrons' responses are plain r²SCAN's. The spectrum is of independent electrons on a finer mesh, with the empty bands raised by HSE06's shift. Tauc's line is fitted where α is 100,000 to 400,000 per cm. The index is at 1550 nm, from that spectrum alone. The index leaves out the defects' absorption, below the Tauc gap or under 0.25 eV in r²SCAN. A nearly gapless cell's index can be a fifth from the others'.", "check_against_measurements": {"summary": "Against measurements on chalcogenide films and glasses, this method's mean error, and its root-mean-square error in a change, were: density 3% low and 4% (32 cases, and 1 with no value); Young's modulus 14% low and 20% (32 cases); index 7% high and 11% (18 cases); dielectric constant κ 4% high and 24% (8 cases, and 2 with no value); Tauc gap 22% low and 29% (27 cases). Over amorphous materials of all sorts, they were 1% high and 2% for 50 bond lengths, and 1% high and 13% for 53 coordination numbers. Between like materials the Tauc gap did no better than predicting no change. There were too few cases to judge dielectric constant κ. No formation energy or thermal conductivity was compared.", "properties": {"density": {"bar": "met", "least_change_taken_as_resolved": "10%"}, "Young's modulus": {"bar": "missed, with an error in a change of 20%, against a bar of 13% and 44% for predicting no change", "least_change_taken_as_resolved": "22%"}, "refractive index": {"bar": "missed, with an error in a change of 11%, against a bar of 3.5% and 22% for predicting no change", "least_change_taken_as_resolved": "13%"}, "mean bond length": {"bar": "missed, with an error in a change of 2.7% among films, against a bar of 2% and 22% for predicting no change", "least_change_taken_as_resolved": "4%"}, "mean coordination number": {"bar": "missed, with an error in a change of 13% (15% among films), against a bar of 10% and 69% for predicting no change", "least_change_taken_as_resolved": "17%"}}, "failed": {"Tauc gap, between like materials": "an error in a change of 29%, against a bar of 9% and 24% for predicting no change"}}, "atoms_in_the_cell": {"Ge": 39, "Te": 61}, "density_g_per_cm3": 5.526, "youngs_modulus_gpa": 28.454, "mean_coordination": 2.72, "mean_bond_length_angstrom": 2.712, "formation_energy_ev_per_atom": 0.054, "refractive_index": 4.399, "bulk_modulus_gpa": 20.816, "shear_modulus_gpa": 11.183, "hse06_gap_between_levels_at_gamma_ev": 0.323, "failures": ["It gave no response to a field. Its gap in r²SCAN is under 0.25 eV, which is too narrow for a finite field."], "structure_from_the_learned_potential": {"cubic_cell_side_angstrom": 14.639, "positions_angstrom": {"Ge": [[10.033, 1.955, 8.157], [3.613, 3.019, 0.768], [1.994, 13.896, 13.922], [9.961, 0.977, 11.956], [7.954, 7.979, 5.035], [14.626, 3.172, 2.144], [6.22, 5.716, 0.926], [13.744, 14.383, 11.408], [11.787, 10.638, 11.68], [7.79, 2.193, 0.346], [11.965, 3.095, 13.863], [10.712, 11.122, 4.028], [12.478, 14.331, 3.399], [2.275, 14.544, 7.272], [1.277, 9.524, 14.43], [2.711, 14.483, 10.721], [10.0, 13.006, 0.201], [1.909, 3.226, 5.808], [9.846, 14.393, 7.123], [4.093, 7.523, 9.883], [8.285, 5.522, 4.42], [12.627, 7.832, 9.847], [0.948, 7.189, 6.219], [5.959, 9.774, 7.561], [0.567, 10.307, 10.782], [7.7, 9.678, 1.378], [2.101, 3.326, 9.376], [0.889, 6.115, 10.172], [11.394, 4.545, 10.503], [3.002, 11.075, 5.552], [12.007, 9.258, 0.677], [8.944, 1.881, 4.108], [12.549, 6.942, 3.796], [4.028, 10.124, 2.223], [9.409, 12.606, 8.721], [5.505, 2.743, 3.982], [4.862, 8.836, 13.51], [8.8, 8.71, 14.029], [0.202, 10.199, 3.572]], "Te": [[3.527, 9.697, 11.477], [13.467, 4.518, 12.313], [5.761, 10.992, 0.112], [0.265, 0.624, 2.763], [6.988, 3.698, 5.882], [2.639, 8.657, 4.568], [3.212, 0.521, 1.375], [3.299, 5.422, 11.393], [13.325, 8.711, 5.643], [7.497, 11.084, 5.888], [3.493, 1.367, 4.884], [12.695, 11.91, 2.353], [9.131, 10.95, 12.82], [5.875, 7.332, 6.693], [10.814, 7.106, 14.208], [12.971, 10.258, 9.003], [0.773, 12.309, 5.507], [5.617, 3.373, 13.746], [6.917, 7.281, 12.874], [7.975, 14.396, 13.644], [12.214, 3.99, 1.68], [1.337, 4.087, 0.09], [12.223, 14.08, 6.064], [3.797, 11.138, 8.02], [7.95, 14.433, 5.48], [8.577, 11.936, 2.375], [4.913, 12.077, 4.12], [8.535, 7.388, 8.701], [10.509, 8.613, 2.94], [10.369, 0.566, 2.178], [11.089, 13.062, 10.633], [1.871, 11.586, 1.464], [10.269, 7.52, 10.915], [7.073, 9.896, 9.934], [6.313, 8.11, 2.895], [9.604, 3.65, 12.863], [1.685, 8.242, 8.664], [6.973, 12.684, 9.666], [13.026, 5.743, 8.413], [8.561, 4.682, 1.955], [14.262, 8.033, 1.472], [0.353, 1.84, 7.323], [3.247, 7.64, 0.465], [12.363, 0.503, 13.78], [7.865, 1.268, 10.0], [10.712, 5.331, 5.496], [6.592, 0.929, 2.487], [1.054, 13.064, 9.292], [14.284, 7.898, 11.929], [0.496, 4.756, 4.207], [4.214, 13.385, 12.458], [7.136, 3.925, 10.148], [14.032, 11.895, 12.863], [9.115, 4.6, 8.284], [4.039, 1.358, 9.086], [12.07, 1.956, 9.784], [3.188, 4.804, 7.367], [11.438, 2.583, 5.611], [9.857, 10.455, 7.396], [1.243, 1.396, 12.192], [4.279, 4.668, 2.771]]}}, "structure_relaxed_by_dft": {"cubic_cell_side_angstrom": 14.721, "positions_angstrom": {"Ge": [[10.356, 2.129, 7.962], [3.575, 3.118, 0.58], [1.918, 13.935, 13.995], [9.948, 1.011, 12.054], [7.984, 7.985, 5.061], [0.024, 3.236, 2.151], [6.231, 5.813, 0.901], [13.785, 14.494, 11.573], [11.768, 10.897, 11.67], [7.684, 2.313, 0.213], [12.039, 3.199, 13.989], [10.937, 11.254, 4.1], [12.616, 14.433, 3.507], [2.131, 14.389, 7.199], [1.392, 9.294, 14.47], [2.563, 14.543, 10.734], [10.23, 13.129, 0.503], [1.938, 3.154, 5.795], [9.643, 14.579, 7.213], [4.16, 7.238, 10.118], [8.276, 5.495, 4.467], [12.721, 8.019, 9.929], [1.146, 7.072, 6.331], [5.996, 9.829, 7.674], [0.564, 10.57, 10.839], [7.846, 9.742, 1.412], [2.03, 3.238, 9.412], [0.734, 6.19, 10.297], [11.469, 4.634, 10.533], [3.04, 11.117, 5.534], [12.322, 9.272, 0.838], [8.876, 1.929, 3.981], [12.67, 6.937, 3.877], [4.155, 10.211, 2.186], [9.183, 12.807, 8.896], [5.453, 2.721, 3.976], [5.031, 8.792, 13.585], [9.011, 8.784, 14.165], [0.336, 9.987, 3.524]], "Te": [[3.54, 9.472, 11.603], [13.515, 4.596, 12.378], [5.902, 11.022, 0.054], [0.267, 0.646, 2.638], [6.897, 3.713, 5.905], [2.684, 8.672, 4.525], [3.235, 0.615, 1.202], [3.052, 5.1, 11.465], [13.569, 8.645, 5.738], [7.466, 11.227, 5.978], [3.489, 1.277, 4.853], [12.817, 12.087, 2.32], [9.351, 11.108, 13.061], [5.923, 7.387, 6.749], [11.068, 7.224, 14.294], [13.275, 10.36, 8.932], [0.836, 12.444, 5.456], [5.561, 3.521, 13.578], [7.146, 7.267, 13.025], [8.199, 14.498, 13.862], [12.331, 4.131, 1.717], [1.259, 4.198, 0.018], [12.101, 14.196, 6.161], [3.784, 11.143, 8.016], [7.824, 14.608, 5.472], [8.681, 11.993, 2.56], [4.888, 12.182, 4.043], [8.724, 7.521, 8.742], [10.713, 8.721, 3.026], [10.529, 0.649, 2.229], [11.14, 13.306, 10.573], [1.864, 11.459, 1.341], [10.331, 7.635, 10.99], [7.084, 9.909, 10.069], [6.406, 8.112, 2.874], [9.667, 3.699, 12.985], [1.847, 8.146, 8.783], [6.761, 12.728, 10.01], [13.109, 5.883, 8.481], [8.532, 4.682, 1.937], [14.517, 7.868, 1.645], [0.31, 1.658, 7.112], [3.405, 7.556, 0.459], [12.296, 0.561, 13.773], [7.729, 1.188, 10.319], [10.743, 5.365, 5.506], [6.669, 0.981, 2.419], [0.69, 13.315, 9.298], [14.36, 8.123, 12.013], [0.565, 4.799, 4.238], [3.962, 13.141, 12.38], [7.194, 3.866, 10.253], [13.988, 12.035, 12.94], [9.137, 4.61, 8.295], [4.013, 1.364, 9.258], [12.179, 2.093, 9.785], [3.186, 4.735, 7.426], [11.565, 2.586, 5.607], [9.88, 10.805, 7.36], [1.156, 1.368, 12.344], [4.246, 4.62, 2.701]]}}, "run_times": ["melt and quench on a learned NEP in LAMMPS, and an anneal on PET-MAD-S 1.6, 6 runs (100 atoms): 692 to 911 s each on 4 vCPUs (Intel Xeon).", "r²SCAN+rVV10 relaxation in VASP, 6 runs (100 atoms): 716 to 2,021 s each on 16 vCPUs (AMD EPYC, Intel Xeon).", "r²SCAN response to a field in VASP, 3 runs (100 atoms): 1,626 to 4,010 s each on 16 vCPUs (AMD EPYC, Intel Xeon).", "r²SCAN+rVV10 force constants in VASP, 3 runs (100 atoms): 577 to 1,192 s each on 16 vCPUs (AMD EPYC, Intel Xeon).", "r²SCAN+rVV10 elastic constants in VASP, 6 runs (100 atoms): 863 to 1,800 s each on 16 vCPUs (AMD EPYC, Intel Xeon).", "HSE06 levels in VASP, 4 runs (100 atoms): 159 to 262 s each on 16 vCPUs (AMD EPYC).", "r²SCAN optical spectrum in VASP, 4 runs (100 atoms): 444 to 688 s each on 16 vCPUs (AMD EPYC, Intel Xeon).", "r²SCAN response to a field in VASP, with no result: 112 s on 16 vCPUs (AMD EPYC)."]}